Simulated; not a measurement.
{"formula": "NaLaTi2O6", "space_group": "R3", "property": "band gap", "method": {"name": "HSE06, without phonons or spin–orbit coupling, but for the values that name the coupling", "program": "dft", "known_error": "In our tests on 25 oxides of early transition metals to which it gave 2 to 4 eV, HSE06 missed the measured gap, mostly an edge of absorption, by 0.4 eV on average, and was usually too wide."}, "notes": ["Coordinates of k are in the reciprocal axes of the conventional cell."], "values": {"band_gap_eV": 3.81, "gap_type": "indirect", "valence_top_at": "zone-boundary point k = (0, 0.5, 1)", "conduction_bottom_at": "Γ", "least_direct_gap_eV": 3.92, "least_direct_gap_at": "Γ", "band_gap_with_spin_orbit_eV": 3.8}, "structure": {"cell": {"a": 5.469, "c": 13.383}, "sites": [["Na", "3a", 0, 0, 0], ["La", "3a", 0, 0, 0.4973], ["Ti", "3a", 0, 0, 0.2474], ["Ti", "3a", 0, 0, 0.7461], ["O", "9b", 0.1118, 0.7779, 0.8221], ["O", "9b", 0.1138, 0.3342, 0.3221]], "relaxed_in": "r²SCAN", "starting_structure": "a calculated one, made by putting other elements into a structure from the Materials Project or the Crystallography Open Database and relaxing it with the learned potential PET-OMat"}, "ground_state": {"method": "r²SCAN", "program": "dft", "energy_above_hull_meV_per_atom": 23, "band_gap_eV": 2.71, "magnetic_order": "none"}, "notes_on_the_results": {"notes": ["The gap with spin–orbit coupling is HSE06's, less the 0.01 eV that the coupling takes from the gap in r²SCAN on this structure.", "The remaining notes are on the crystal's structure and ground state.", "The crystal lies 23 meV per atom above another structure of this formula, one from our own calculations in space group Pmc2_1."]}, "run_times": {"this_property": ["HSE06 single point with band energies (10 atoms, 98 k-points, bands at 2 k-points): 23 s on 16 vCPUs (Intel Xeon).", "r²SCAN+SOC single point with band energies (10 atoms, 98 k-points, with a search for the band edges over many further k-points): 18 s on 16 vCPUs (Intel Xeon).", "Together these used 11 vCPU-minutes.", "Of these, the runs added for a study of the band edges with spin–orbit coupling (methods run: r²SCAN+SOC) used 4.8 vCPU-minutes.", "A calculation may also rest on runs that weren't added for it."]}}